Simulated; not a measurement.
{"formula": "Ce2Zn6Ge3", "space_group": "P-62m", "property": "Bader charges", "method": {"name": "r²SCAN, with Bader's analysis of the density", "program": "our DFT code", "known_error": "In our tests on over 100 crystals, our DFT code's and VASP's mean charges of an element differed by 0.01 e in the median, and by about 0.3 e at most, in perchlorates, where our DFT code's match a calculation with all the electrons."}, "notes": ["Sites are numbered by element in the order of the structure's list, and are given only where an element's atoms differ by 0.05 e or more.", "A Bader charge is not an oxidation state: in a salt it's usually smaller, and in an alloy it also counts how the atoms share the space.", "Our own script averages the atoms' charges, and gives any maximum of the density on a bond between two like atoms of a non-metal or metalloid to those atoms.", "Electrons between the atoms, as in an electride, count as an atom's unless the density has a maximum there.", "The remaining notes are on the crystal's structure and ground state.", "r²SCAN leaves the 4f electron of trivalent Ce at the Fermi level, which can make an insulator a metal. A partly filled 4f shell has several states in r²SCAN, and a calculation can end in one that is up to 0.1 eV per atom above the lowest.", "r²SCAN can give a metal moments that are too large, or that the real one lacks, and can choose the wrong order."], "caution": "The crystal's structure or ground state is in some doubt; see the notes after the results.", "structure": {"cell": {"a": 7.628, "c": 4.102}, "sites": [["Ce", "2c", "1/3", "2/3", 0], ["Zn", "3f", 0.1884, 0, 0], ["Zn", "3g", 0.7127, 0, 0.5], ["Ge", "3g", 0.3802, 0, 0.5]], "relaxed_in": "r²SCAN", "starting_structure": "a measured one from the Crystallography Open Database"}, "values": {"mean_charges_e": {"Ce": 1.42, "Zn": 0.03, "Ge": -1.0}, "charges_of_unlike_sites_e": {"Zn1": -0.07, "Zn2": 0.13}, "mean_basin_volumes_Å3": {"Ce": 21.7, "Zn": 16.0, "Ge": 22.4}}, "ground_state": {"method": "r²SCAN", "program": "our DFT code", "energy_above_hull_meV_per_atom": 0, "magnetic_order": "antiferromagnetic", "kind_of_order_is_decided_in_this_method": false}, "notes_on_the_results": {"notes": ["The remaining notes are on the crystal's structure and ground state.", "The magnetic order is undecided, since the states that were compared may fill their orbitals differently.", "In its magnetic order, a distortion strains the crystal by up to 0.2%, which is averaged out in the structure that is given."]}, "run_times": {"this_property": ["Our DFT code, r²SCAN single point with Bader charges (22 atoms, 240 k-points, spin-polarised): 5.9 min on 16 vCPUs (AMD EPYC)."]}}